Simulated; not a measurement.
{"formula": "CaInP", "space_group": "Pnma", "property": "orbital make-up of the electronic states", "method": {"name": "r²SCAN+rVV10, with Löwdin's projections of the states", "program": "our DFT code", "known_error": "In our tests on 61 crystals, our DFT code and VASP agreed within 0.05 eV on a centre and 1 point on a share nine times in ten, but another choice of orbitals often changes a share by 10 to 60% of itself, and typically moves a centre by 0.1 eV, or by 0.3 for an early metal's d and 0.7 for a metal's p."}, "notes": ["Our DFT code projects the states on free atoms' orbitals, made orthogonal by Löwdin's method, and our own script averages over energy, so counts and shares are approximate.", "A shell's centre is the mean energy of the middle 80% of its filled states, over all its element's atoms, and its marks are the means around their 10% and 90% points. Its count includes its share of the bonds, so a formally empty shell has one too.", "Energies are from the valence-band top, and states are counted down to −17 eV. A shell may have gaps between its marks, so its centre is a mean and needn't be a level. Weight in a distant band can pull a mark far out, and the centre too.", "The shares of the highest filled and the lowest empty state are means over any states that are degenerate with them. Those within 0.3 eV can differ, since a flatter band nearby can outweigh that state.", "The rest of the states lies in shells that aren't named, such as most elements' outer s, or in no orbital, as between the atoms. Most metals' empty p shells aren't projected on, so their neighbours' counts and shares take in part of that weight.", "The empty d shell of Ca is projected on for the shares, and not for the counts.", "The d shell of Ca is wide enough to take in part of the neighbours' states, so its weight in the filled states can be too high.", "These states are calculated without spin–orbit coupling, which would split In 5p."], "caution": "The crystal's structure or ground state is in some doubt; see the notes after the results.", "structure": {"cell": {"a": 10.81, "b": 4.17, "c": 6.728}, "sites": [["Ca", "4c", 0.093, 0.25, 0.2003], ["In", "4c", 0.1266, 0.25, 0.6816], ["P", "4c", 0.3201, 0.25, 0.4328]], "relaxed_in": "r²SCAN+rVV10", "starting_structure": "a calculated one from the Alexandria database"}, "values": {"filled_shells": {"In 5s": {"electrons_per_atom": 1.5, "centre_eV": -5.28, "lower_mark_eV": -9.3, "upper_mark_eV": -1.3}, "In 5p": {"electrons_per_atom": 2.0, "centre_eV": null, "lower_mark_eV": null, "upper_mark_eV": -1.2}, "P 3p": {"electrons_per_atom": 4.2, "centre_eV": -3.34, "lower_mark_eV": -6.1, "upper_mark_eV": -1.7}}, "shares_within_0.3_eV_of_the_valence_band_top_percent": {"P 3p": 27, "In 5p": 26, "Ca 3d": 23, "In 5s": 18, "the rest": 6}, "shares_within_0.3_eV_of_the_conduction_band_bottom_percent": {"Ca 3d": 35, "In 5p": 35, "P 3p": 11, "In 5s": 4, "the rest": 16}, "shares_of_the_highest_filled_state_percent": {"P 3p": 31, "Ca 3d": 23, "In 5p": 21, "In 5s": 20, "the rest": 5}, "shares_of_the_lowest_empty_state_percent": {"Ca 3d": 38, "In 5p": 35, "P 3p": 12, "In 5s": 2, "the rest": 13}}, "ground_state": {"method": "r²SCAN+rVV10", "program": "our DFT code", "energy_above_hull_meV_per_atom": 95, "magnetic_order": "none"}, "notes_on_the_results": {"notes": ["Part of In 5p lies far down, among the s bands, which pull its lower mark down to −10.3 eV, and can pull its centre too, which comes out at −3.71 eV, so neither is given as a value.", "The remaining notes are on the crystal's structure and ground state.", "In r²SCAN+rVV10, a gap as narrow as this crystal's is often half the real one, or less."]}, "run_times": {"this_property": ["Our DFT code, r²SCAN+rVV10 single point with density of states, 2 runs (12 atoms, 105 k-points, 585-point k-mesh for the density of states): 19 s each on 16 vCPUs.", "Of these, the runs added for the analysis of the shells (methods run: r²SCAN+rVV10) used 5.1 vCPU-minutes.", "Of these, the runs added for the analysis of the band edges (methods run: r²SCAN+rVV10) used 5.1 vCPU-minutes.", "A calculation may also rest on runs that weren't added for it."]}}